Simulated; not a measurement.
{"formula": "LiMnFeO4", "space_group": "Imma", "property": "band gap", "method": {"name": "HSE06, without phonons or spin–orbit coupling", "program": "dft", "known_error": "In our tests on 44 magnetic insulators of 3d metals, HSE06 missed the measured gap, mostly an edge of absorption, by 0.7 eV on average, and was usually too wide."}, "notes": ["The least direct gap is taken within one spin.", "HSE06's band edges were sought on its k-mesh, at points where the ground state's bands lie at or near their edges, and where its own levels pointed to a narrower gap. So a place that symmetry doesn't fix is usually taken from those bands, and is only rough.", "Coordinates of k are in the reciprocal axes of the conventional cell.", "The remaining notes are on the crystal's structure and ground state.", "r²SCAN+U can choose the wrong magnetic order, or give one to a crystal that really has none."], "values": {"band_gap_eV": 2.26, "gap_type": "between opposite spins", "valence_top_at": "zone-boundary point k = (0, 0, 1)", "conduction_bottom_at": "near k = (0.44, 0.52, 0)", "least_direct_gap_eV": 3.14, "least_direct_gap_at": "zone-boundary point k = (0, 0, 1)", "sizes_of_the_largest_moments_within_atomic_spheres_μB": {"Fe": 4.02, "Mn": 2.68, "O": 0.21}}, "structure": {"cell": {"a": 5.757, "b": 5.905, "c": 8.33}, "sites": [["Li", "4e", 0, 0.25, 0.6148], ["Mn", "4c", 0.25, 0.25, 0.25], ["Fe", "4a", 0, 0, 0], ["O", "8h", 0, 0.0335, 0.2451], ["O", "8i", 0.2334, 0.25, 0.0223]], "relaxed_in": "r²SCAN+U (U = 1.7 eV on Mn and 2.5 eV on Fe)", "starting_structure": "a calculated one from the Materials Project"}, "ground_state": {"method": "r²SCAN+U", "program": "dft", "energy_above_hull_meV_per_atom": 19, "band_gap_eV": 1.21, "magnetic_order": "ferrimagnetic"}, "notes_on_the_results": {"notes": ["The valence top is in the majority spin, and the conduction bottom in the other."]}, "run_times": {"this_property": ["HSE06 single point with band energies (14 atoms, 48 k-points, bands at 5 k-points, spin-polarised): 20 s on 16 vCPUs (AMD EPYC)."]}}